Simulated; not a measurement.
{"formula": "C12H18N4O6U", "space_group": "P-1", "property": "spin–orbit splittings at the band edges", "method": {"name": "r²SCAN with spin–orbit coupling", "program": "dft", "known_error": "In our tests on 11 semiconductors with no atom heavier than tellurium, r²SCAN's split-off energies were typically 5% under the measured ones (in Carrier and Wei, arXiv:cond-mat/0403409), while its gaps are usually too narrow, and its spin splittings have had only one test against measurement (Sakano et al., arXiv:1205.3005)."}, "notes": ["The bands, and so the gap, were made self-consistent with spin–orbit coupling, with no atom moved.", "The crystal has an inversion, which with time reversal keeps every level twofold, so no band's spins are split.", "Coordinates of k are in the reciprocal axes of the conventional cell.", "The remaining notes are on the crystal's structure and ground state.", "In a crystal of molecules, the gap in r²SCAN+rVV10 was typically 35 to 45% narrower than by G₀W₀ in our tests.", "With spin–orbit coupling a gap in r²SCAN+rVV10 is usually too narrow, so it needn't be nearer the real one than the gap without."], "values": {"r²SCAN_gap_without_the_coupling_eV": 2.03, "r²SCAN_gap_with_the_coupling_eV": 1.88, "valence_top_at": "zone-boundary point k = (0.5, −0.5, 0)", "conduction_bottom_at": "zone-boundary point k = (0.5, −0.5, 0)", "valence_spin_splitting_meV": 0, "valence_spin_splitting_coefficient_α_eV_Å": 0, "conduction_spin_splitting_meV": 0, "conduction_spin_splitting_coefficient_α_eV_Å": 0}, "structure": {"cell": {"a": 7.297, "b": 7.767, "c": 7.859, "alpha": 106.14, "beta": 92.77, "gamma": 113.14}, "sites": [["N", "2i", 0.2493, 0.1181, 0.2874], ["N", "2i", 0.4605, 0.7733, 0.5329], ["H", "2i", 0.0837, 0.1866, 0.4957], ["H", "2i", 0.1711, 0.5623, 0.4013], ["H", "2i", 0.198, 0.5976, 0.8318], ["H", "2i", 0.1837, 0.7596, 0.5929], ["H", "2i", 0.2316, 0.801, 0.385], ["H", "2i", 0.2844, 0.7046, 0.069], ["H", "2i", 0.4331, 0.6172, 0.9289], ["H", "2i", 0.4524, 0.3291, 0.7178], ["H", "2i", 0.5101, 0.0978, 0.184], ["U", "1a", 0, 0, 0], ["C", "2i", 0.1759, 0.39, 0.9688], ["C", "2i", 0.2261, 0.1908, 0.4614], ["C", "2i", 0.2482, 0.7205, 0.474], ["C", "2i", 0.2776, 0.5898, 0.9481], ["C", "2i", 0.4059, 0.2592, 0.5745], ["C", "2i", 0.4396, 0.1409, 0.2957], ["O", "2i", 0.0484, 0.2457, 0.8406], ["O", "2i", 0.1921, 0.9514, 0.8906], ["O", "2i", 0.2201, 0.3621, 0.114]], "relaxed_in": "r²SCAN+rVV10", "starting_structure": "a measured one from the Crystallography Open Database"}, "ground_state": {"method": "r²SCAN+rVV10", "program": "dft", "energy_above_hull_meV_per_atom": 161, "magnetic_order": "none"}, "notes_on_the_results": {"notes": ["Without the coupling, the conduction edge at the zone-boundary point k = (0.5, −0.5, 0.5) has three levels within 132 meV. With it, the second pair of levels there lies 66 meV higher than the first, and the third 752 meV higher. The closest fit to one threefold level has a split-off energy of 396 meV. That doesn't count as a value, since they may be unrelated f levels of U.", "Without the coupling, the valence edge isn't a threefold level that lies clear of the other bands, so it gets no split-off energy."]}, "run_times": {"this_property": ["r²SCAN single point, 2 runs (41 atoms): 10 s (36 k-points) and 11 s (100 k-points) on 16 vCPUs (AMD EPYC).", "r²SCAN single point with band energies, 2 runs (41 atoms, 36 k-points): 13 s (bands at 126 k-points) and 16 s (bands at 54 k-points) on 16 vCPUs.", "r²SCAN+SOC single point with band energies (41 atoms, 36 k-points, with a search for the band edges over many further k-points): 19 s on 16 vCPUs (AMD EPYC).", "Together these used 18 vCPU-minutes."]}}